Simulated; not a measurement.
{"formula": "Pb2NbO2(SeO3)2Cl", "space_group": "P2_1", "property": "relaxed structure and ground state", "method": {"name": "rev-vdW-DF2", "program": "VASP 6.6.1", "in_general": "The crystal is relaxed with density functional theory in VASP, a plane-wave PAW code, using rev-vdW-DF2, a nonlocal van der Waals functional, with spin. DFT starts from a learned potential's guess (PET-MAD or PET-OMat) where that lies near the starting structure, and from the starting structure too where the guess goes far. A few collinear magnetic orders are tried wherever a moment survives, and the relaxation keeps the starting symmetry unless such an order lowers it. All this is at 0 K, for perfectly ordered crystals, without zero-point energy, spin–orbit coupling or a Hubbard U. VASP gives the energies, forces and stresses, and our own optimiser moves the atoms and the cell, with the stress corrected for the finite cutoff.", "caveats": ["Spin–orbit coupling, which is left out, may narrow this gap. In our tests on 186 insulators with lead, pooled over methods from PBE and r²SCAN to hybrids and G₀W₀, it took 0.3 eV off the gap in the median, and up to 1.4."]}, "values": {"volume_Å3_per_atom": 16.57, "density_g_per_cm3": 5.93, "formation_energy_eV_per_atom": -1.545, "band_gap_eV": 2.41, "least_direct_gap_eV": 2.49, "magnetic_order": "none"}, "structure": {"cell": {"a": 8.522, "b": 5.442, "c": 10.752, "beta": 111.49}, "sites": [["Pb", "2a", 0.1842, 0, 0.201], ["Pb", "2a", 0.3041, 0.4614, 0.5203], ["Nb", "2a", 0.3416, 0.4647, 0.9343], ["Se", "2a", 0.1203, 0.9623, 0.7976], ["Se", "2a", 0.4882, 0.4511, 0.2734], ["Cl", "2a", 0.1355, 0.9412, 0.4583], ["O", "2a", 0.089, 0.4078, 0.268], ["O", "2a", 0.1207, 0.2413, 0.8807], ["O", "2a", 0.177, 0.7538, 0.9343], ["O", "2a", 0.3189, 0.3817, 0.1277], ["O", "2a", 0.3283, 0.538, 0.7683], ["O", "2a", 0.4219, 0.7107, 0.3323], ["O", "2a", 0.4403, 0.2304, 0.373], ["O", "2a", 0.4652, 0.1528, 0.9565]], "relaxed_in": "rev-vdW-DF2", "starting_structure": "a measured one from the Crystallography Open Database", "before_relaxation": {"space_group": "P2_1", "cell": {"a": 8.511, "b": 5.415, "c": 10.73, "beta": 111.75}, "sites": [["Pb", "2a", 0.1832, 0, 0.1984], ["Pb", "2a", 0.3039, 0.458, 0.5168], ["Nb", "2a", 0.341, 0.4547, 0.9334], ["Se", "2a", 0.1165, 0.9561, 0.7982], ["Se", "2a", 0.4852, 0.449, 0.2735], ["Cl", "2a", 0.1339, 0.9346, 0.4528], ["O", "2a", 0.0914, 0.4043, 0.267], ["O", "2a", 0.1236, 0.2253, 0.8846], ["O", "2a", 0.174, 0.7423, 0.9293], ["O", "2a", 0.3194, 0.3875, 0.1291], ["O", "2a", 0.3281, 0.5164, 0.7678], ["O", "2a", 0.4209, 0.701, 0.3358], ["O", "2a", 0.44, 0.2256, 0.3682], ["O", "2a", 0.4679, 0.1475, 0.9633]]}}, "measured": ["Measured at an unlisted temperature: a = 8.511 Å, b = 5.415 Å, c = 10.730 Å and β = 111.75° (Cao et al., Chemical Communications, 2013; COD 7109946). The relaxed volume is 1.0% larger. In the measured cell, the relaxed fractional coordinates put every atom within 0.08 Å of its measured place."], "notes_on_the_results": {"notes": ["Relaxed Pb₂NbO₂(SeO₃)₂Cl: space group P2_1, 28 atoms in the primitive cell, 16.57 Å³ per atom, 5.93 g/cm³", "Neighbours: Pb1 has 5 O at 2.55 to 2.80 Å and 1 Cl at 2.96 Å [2 more O at 3.14 to 3.20 Å]. Pb2 has 6 O at 2.52 to 2.90 Å and 2 Cl at 2.94 and 3.13 Å. Nb has 6 O at 1.79 to 2.20 Å [NbO₆ octahedron, uneven bonds, angles 76 to 103°]. Se1 and Se2 have 3 O at 1.69 to 1.78 Å [SeO₃ trigonal pyramid]. Cl has 3 Pb (1 at 2.94, 1 at 2.96 and 1 at 3.13 Å). O1 has 1 Se at 1.69 Å and 2 Pb at 2.56 and 2.68 Å. O2 and O4 have 1 Se at 1.74 to 1.76 Å, 1 Nb at 2.14 to 2.20 Å (Se–O–Nb 118°) and 1 Pb at 2.63 to 2.80 Å. O3 has 1 Se at 1.78 Å and 1 Nb at 2.11 Å (Se–O–Nb 117°). O5 has 1 Nb at 1.79 Å and 1 Pb at 2.63 Å (Nb–O–Pb 158°). O6 and O7 have 1 Se at 1.73 to 1.75 Å and 3 Pb at 2.52 to 2.90 Å. O8 has 2 Nb at 1.93 and 1.97 Å (146° apart). The shortest Pb–Se distance is 3.44 Å and Nb–Nb 3.73 Å.", "Formation energy: −1.545 eV per atom, from fcc Pb (space group Fm-3m), bcc Nb (space group Im-3m), trigonal Se (space group P3_121), Cl₂ molecules and O₂ molecules.", "Magnetism: no moments survive from a start with parallel spins.", "Band gap (rev-vdW-DF2): 2.41 eV, indirect, from a point near k = (0, 0.39, 0.5) to Γ. The least direct gap is 2.49 eV, at the zone-boundary point k = (0, 0, 0.5). Spin–orbit coupling, which is left out, may narrow this gap. In our tests on 186 insulators with lead, pooled over methods from PBE and r²SCAN to hybrids and G₀W₀, it took 0.3 eV off the gap in the median, and up to 1.4. Here k is in the reciprocal axes of the conventional cell."]}, "run_times": {"this_calculation": ["The learned potential PET-MAD, first guess at the structure, which DFT may not use (28 atoms): 14 s on 4 vCPUs (AMD EPYC).", "VASP, rev-vdW-DF2 single point (28 atoms, 12 k-points, spin-polarised, light settings): 2.8 min on 32 vCPUs (Intel Xeon).", "The learned potential PET-OMat, finite-difference Hessian to precondition DFT's relaxation, 2 runs (28 atoms): 12 to 16 s each on 4 vCPUs (AMD EPYC).", "VASP, rev-vdW-DF2 relaxation, 2 runs (28 atoms): 11 min (50 k-points, 3 steps) and 13 min (12 k-points, 9 steps) on 32 vCPUs (AMD EPYC).", "VASP, rev-vdW-DF2 single point with band energies (28 atoms, 24 k-points, bands at 77 k-points): 7.5 min on 32 vCPUs (AMD EPYC).", "Together these used 19 vCPU-hours."]}}